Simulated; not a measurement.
{"formula": "K3Sm2ErSe6", "space_group": "C2/m", "property": "relaxed structure and formation energy", "method": {"name": "r²SCAN+rVV10", "program": "our DFT code"}, "notes": ["A learned potential took the relaxation's first steps, and DFT finished it. No distortion of lower symmetry was looked for, except any that an order of spins or orbitals brings, so the crystal may be unstable against one.", "The hull is built from a list of measured and predicted phases of these elements, in the same method. Most of those were relaxed by a learned potential and then loosely by DFT, which in a few left the potential's cell as it was.", "A label such as K1 counts that element's sites, in the structure's order.", "The formation energy is relative to bcc K, rhombohedral Sm, hcp Er (taken without spin, though weak 5d moments would lower that metal by about 20 meV per atom in r²SCAN with 4f frozen) and trigonal Se.", "Our list of phases has no other structure of this formula, so none was compared.", "Sm and Er are calculated as trivalent, with their 4f electrons held in the core, so those moments and levels are left out. Their PAW files are pslibrary's, regenerated with an added f projector that was set by agreement with VASP.", "Holding 4f in the core leaves false steps in formation energy from one lanthanide to the next. The energy above the hull mostly cancels these steps. A frozen 4f shell overstates the lanthanides' contraction. In our r²SCAN tests against measured cells, insulators' volumes were typically 2% too large with Pr or Nd and 1 to 2% too small with Dy to Tm, against 0.5% too large with Y, La or Lu. Sm's empty 4f level may really lie below the conduction band, and narrow the gap.", "The gap in r²SCAN+rVV10 is usually too narrow, unless a real 4f level lies inside it."], "structure": {"cell": {"a": 7.297, "b": 12.644, "c": 7.94, "beta": 107.85}, "sites": [["K", "2a", 0, 0, 0], ["K", "4g", 0, 0.3318, 0], ["Sm", "4h", 0, 0.1664, 0.5], ["Er", "2d", 0, 0.5, 0.5], ["Se", "4i", 0.2439, 0, 0.71], ["Se", "8j", 0.2329, 0.3369, 0.7095]], "relaxed_in": "r²SCAN+rVV10", "before_relaxation": {"source": "a calculated one from the Alexandria database", "space_group": "C2/m", "cell": {"a": 7.377, "b": 12.778, "c": 8.077, "beta": 107.74}, "sites": [["K", "2a", 0, 0, 0], ["K", "4g", 0, 0.3321, 0], ["Sm", "4h", 0, 0.1665, 0.5], ["Er", "2d", 0, 0.5, 0.5], ["Se", "4i", 0.2427, 0, 0.707], ["Se", "8j", 0.2321, 0.3368, 0.7069]]}}, "values": {"formation_energy_eV_per_atom": -2.048, "energy_above_hull_meV_per_atom": 2, "band_gap_eV": 2.2, "gap_is_direct": false, "least_direct_gap_eV": 2.66, "density_g_per_cm3": 5.04, "volume_Å3_per_atom": 29.06, "magnetic_order_without_4f_moments": "none", "dimensions_of_bonding": 3, "is_polar": false, "nearest_neighbours_Å": {"Er–Se": 2.86, "Sm–Se": 2.93, "K–Se": 3.26}, "neighbours": {"K1": "6 Se (4 at 3.26 and 2 at 3.31 Å) [KSe₆ octahedron, angles 79 to 101°]", "K2": "6 Se (2 at 3.26, 2 at 3.27 and 2 at 3.30 Å) [KSe₆ octahedron, angles 78 to 101°]", "Sm": "6 Se at 2.93 Å [SmSe₆ octahedron, angles 85 to 93°]", "Er": "6 Se at 2.86 Å [ErSe₆ octahedron]", "Se1": "1 Er at 2.86 Å, 2 Sm at 2.93 Å and 3 K (2 at 3.27 and 1 at 3.31 Å)", "Se2": "1 Er at 2.86 Å, 2 Sm at 2.93 Å and 3 K (2 at 3.26 and 1 at 3.30 Å)"}, "lowest_mixture_of_other_formulas": [{"formula": "KSmSe2", "space_group": "R-3m", "share_of_atoms": 0.667, "formation_energy_eV_per_atom": -2.05, "structure_is_from": "the Materials Project"}, {"formula": "KErSe2", "space_group": "R-3m", "share_of_atoms": 0.333, "formation_energy_eV_per_atom": -2.05, "structure_is_by_analogy": true}], "energy_above_that_mixture_meV_per_atom": 2}, "notes_on_the_results": {"notes": ["Through its 6 Se, Sm shares edges with 3 Sm and 3 Er. Through its 6 Se, Er shares edges with 6 Sm. That count leaves out K.", "No moments survive from a start with parallel spins.", "The band gap is indirect, from Γ to the zone-boundary point k = (0, 1, 0). The least direct gap lies at a point near k = (0, 0.85, 0). Here k is in the reciprocal axes of the conventional cell."], "on_the_method": {"known_error": "On compounds with a large volume per atom in our tests, it missed measured formation enthalpies by 0.06 eV per atom and volumes by 1.7% on average. Its competing phases and elements may have used any of our builds. Put on one zero, their energies agreed within 0.13 meV per atom in nine of ten, but about one magnetic run in fifty ended in another state."}}, "run_times": {"relaxation_and_ground_state": ["The learned potential PET-OMat, first guess at the structure, which DFT may not use (12 atoms): 8 s on 4 vCPUs (AMD EPYC).", "Our DFT code, r²SCAN+rVV10 single point (12 atoms, 24 k-points, spin-polarised): 28 s on 4 vCPUs (Intel Xeon).", "Our DFT code, r²SCAN+rVV10 single point (12 atoms, 108 k-points): 9 s on 16 vCPUs (Intel Xeon).", "Our DFT code, r²SCAN+rVV10 relaxation (12 atoms, 24 k-points, 5 steps): 8 s on 16 vCPUs (Intel Xeon).", "Our DFT code, r²SCAN+rVV10 single point with band energies, 2 runs (12 atoms, 30 k-points): 12 s (bands at 69 k-points) and 13 s (bands at 47 k-points) on 16 vCPUs (Intel Xeon).", "Our DFT code, r²SCAN+rVV10 single point with band energies (12 atoms, 30 k-points, bands at 23 k-points): 26 s on 4 vCPUs (Intel Xeon).", "Together these used 15 vCPU-minutes."]}}